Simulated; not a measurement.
{"formula": "LaMg2In", "space_group": "P4/mmm", "property": "optical response and colour of a metal", "method": {"name": "r²SCAN", "program": "dft", "known_error": "In our tests on 21 metals, its reflectance near 633 nm missed the measured one by 4 percentage points in the median, but by 19 to 28 in copper, TiN and AuAl₂, and in an earlier test by 38 in VN."}, "notes": ["The spectrum is that of independent particles, without local fields or spin–orbit coupling. The free electrons' damping isn't calculated, but taken as 0.1 eV. The transitions between bands are smeared by 0.1 eV, and their lifetimes, which would smooth peaks and dips, are left out.", "A reflectance is a flat surface's at normal incidence, and the colour is that of its mirror reflection in daylight. They and ε are means over polarisations. The film is free-standing and has that mean ε, and the sunlight is AM1.5G. The sphere is far smaller than the wavelength, and a value for a range is a mean over photon energy.", "r²SCAN misplaces the f levels of La, so the transitions from or to them are unreliable.", "The lowest plasmon is taken as the first energy at which ε₁ rises through zero with an ε₂ under 2, or under 5 if that zero is sharp. The strongest peak of energy loss can lie far higher. Over 8 eV ε₁ often grazes zero, so the plasmon can be many eV wide, and another zero could have counted. Its energy hasn't been tested against measurement."], "values": {"unscreened_plasma_energy_of_free_electrons_eV": 3.84, "least_unscreened_plasma_energy_over_polarisations_eV": 3.54, "polarisation_of_plasmon_and_onset": "across c", "lowest_plasmon_eV": 11.4, "interband_onset_eV": null, "reflectance_percent": {"450 nm": 55, "550 nm": 65, "633 nm": 65, "650 nm": 64}, "permittivity_at_633_nm": {"ε1": -10, "ε2": 23}, "interband_ε2": {"0.5 eV": 61, "0.75 eV": 36, "1 eV": 26, "1.25 eV": 21, "1.5 eV": 22, "2 eV": 20, "3 eV": 6.7, "5 eV": 7.4}, "plasmonic_quality_−ε1/ε2_at_633_nm": 0.45, "colour_CIELAB": {"L*": 84, "a*": -3, "b*": 8, "C*": 8}, "sunlight_absorbed_by_an_opaque_piece_percent": 39, "daylight_through_a_10_nm_film_percent": 27, "width_of_hyperbolic_range_eV": 0.0, "absorption_of_a_small_sphere_in_water_um2_per_um3": {"400 to 700 nm": 24, "700 to 1350 nm": 5.4}, "mean_interband_ε2_from_800_to_2500_nm": 30}, "structure": {"cell": {"a": 4.706, "c": 4.943}, "sites": [["La", "1a", 0, 0, 0], ["Mg", "2e", 0, 0.5, 0.5], ["In", "1c", 0.5, 0.5, 0]], "relaxed_in": "r²SCAN", "starting_structure": "a calculated one from the Alexandria database"}, "ground_state": {"method": "r²SCAN", "program": "dft", "energy_above_hull_meV_per_atom": 104, "magnetic_order": "none"}, "notes_on_the_results": {"notes": ["The free electrons' plasma energy is 3.84 eV (4.0 across c and 3.5 along c). The plasmon is given for light polarised across c, where the crystal conducts best. That polarisation's ε₁ first rises through zero at 3.42 eV, but with an ε₂ of 4.7 that is too damped to count as a plasmon. With such a loss a zero counts only if its width is under a fifth of its energy, and this one's width is 0.95 eV. The lowest zero that is sharp, or has little loss, is the plasmon at 11.40 eV.", "Up to 8 eV, the mean ε₂ of the transitions between bands has local peaks of 28 at 1.8 eV and 10 at 4.2 eV. For light polarised across c, the ε₂ of the transitions between bands is already over 1 at 0.3 eV, the lowest energy that is looked at, so no onset is given. A clear window, in which it stays under 1 just above the plasmon, is looked for only where the plasmon lies under 5 eV.", "At 633 nm, depending on the polarisation, it reflects 63% across c and 69% along c, a contrast of 6 points.", "Between 0.5 and 5 eV, a small sphere of it in water absorbs with its most prominent peak at 3.16 eV, where its cross-section for each volume is 57 μm² per μm³ and ε is −2.7 + 4.7i for the polarisation that absorbs most. By 5 eV that cross-section has risen further, to 74. The sphere's plasmon needs ε₁ near −3.5 and a small ε₂.", "From 0.95 eV to 1.78 eV, ε₁ is negative for one polarisation and positive for another, and that is the widest of several such stretches. But to count as hyperbolic it has to be larger in size than ε₂ in both, and no such range is 0.05 eV wide. Within that stretch it comes nearest at 1.16 eV, where ε is −12 + 28i across c and 7.7 + 16i along c."]}, "run_times": {"this_property": ["r²SCAN single point with independent-particle optics (4 atoms, 588 k-points, 294-point k-mesh for the optics, 67 bands, k·p interpolation between the k-points): 62 s on 4 vCPUs (Intel Xeon)."]}}